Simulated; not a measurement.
{"formula": "LaCu2Ge2", "space_group": "P4/nmm", "property": "plasma frequency and Fermi velocity", "method": {"name": "r²SCAN", "program": "The DFT code and BoltzTraP2 26.3.1", "known_error": "In our tests on 28 metals, its plasma frequencies missed the measured ones by 13% in the median and were mostly too high, most of all in the magnets Fe and FeSn, at 1.7 and 2.6 times the measured."}, "notes": ["BoltzTraP2 interpolated the bands from 4807 irreducible k-points. The sums over the Fermi surface are at 300 K, without spin–orbit coupling. The plasma frequency is Drude's, unscreened. All electrons are taken to have one mean free path λ, which isn't calculated. Correlations that make electrons heavier are left out."], "caution": "The crystal's structure or ground state is in some doubt; see the notes after the results.", "structure": {"origin_choice": 2, "cell": {"a": 4.265, "c": 9.954}, "sites": [["La", "2c", 0.25, 0.25, 0.2469], ["Cu", "2a", 0.75, 0.25, 0], ["Cu", "2c", 0.25, 0.25, 0.6267], ["Ge", "2b", 0.75, 0.25, 0.5], ["Ge", "2c", 0.25, 0.25, 0.8721]], "relaxed_in": "r²SCAN", "starting_structure": "a calculated one from the Alexandria database"}, "values": {"plasma_frequency_eV": 4.46, "rms_fermi_velocity_1e5_m_per_s": 6.24, "resistivity_times_mean_free_path_1e-16_ohm_m2": 16.4, "lowest_plasma_frequency_eV": 3.79, "highest_plasma_frequency_eV": 4.76, "resistivity_times_mean_free_path_along_best_axis_1e-16_ohm_m2": 14.4, "resistivity_times_mean_free_path_along_worst_axis_1e-16_ohm_m2": 22.6}, "ground_state": {"method": "r²SCAN", "program": "dft", "energy_above_hull_meV_per_atom": 35, "magnetic_order": "none"}, "notes_on_the_results": {"notes": ["The plasma frequency is 4.76 eV in the ab plane and 3.79 along c, with a root mean square of 4.46. On their own k-mesh, these sums have 0.35 states per eV and atom at the Fermi level.", "The resistivity times λ is 14.4 × 10⁻¹⁶ Ω m² in the ab plane and 22.6 along c, with a harmonic mean of 16.4.", "The remaining notes are on the crystal's structure and ground state.", "The crystal lies 35 meV per atom above another structure of this formula, one from the Materials Project in space group I4/mmm."]}, "run_times": {"this_property": ["r²SCAN single point with band energies (10 atoms, 256 k-points, bands at 50 k-points): 17 s on 4 vCPUs (AMD EPYC).", "r²SCAN single point with band energies, 14 runs (10 atoms, 256 k-points): from 9 s (bands at 126 k-points) to 33 s (bands at 896 k-points) on 16 vCPUs (AMD EPYC), summing to 5.5 min.", "BoltzTraP2, band interpolation and Boltzmann transport, 5 runs (10 atoms, 5 bands): from 4 s (50 irreducible k-points) to 26 s (1,792 irreducible k-points) on 4 vCPUs (Intel Xeon), summing to 50 s.", "BoltzTraP2, band interpolation and Boltzmann transport (10 atoms, 5 bands, 4,807 irreducible k-points): 2.2 min on 32 vCPUs (AMD EPYC).", "Together these used 2.7 vCPU-hours."]}}